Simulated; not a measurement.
{"material": "amorphous Si₇₆Al₂₄ oxide", "nominal_atomic_percent": {"Al": 8.33, "O": 65.28, "Si": 26.39}, "how_its_cells_were_made": "The learned potential PET-MAD-S 1.6 cooled 6 melts of about 98 atoms (starting temperature 4000 to 4500 K) at 89 to 99 K/ps, with its pressure corrected to DFT's, to 45% of their starting temperature, and then to 300 K in a few ps. VASP, in r²SCAN+rVV10 without spin, then relaxed each glass's atoms and volume at 0 K. Springs kept the hot anions from pairing. So fast a quench leaves more disorder than a real glass has, and the composition may really crystallise or unmix.", "cells": 6, "density": {"method": "The volume that VASP's r²SCAN+rVV10 gave after the learned potential's quench.", "known_error": "It was 4% from the measured density (root mean square) in 45 oxide glasses and dense films.", "caution": "Some of these results are doubtful; see the notes after them.", "g_per_cm3": 2.29, "notes_on_the_results": {"caution": ["In cell 2, 11% of the volume lies over 2.2 Å from any atom, where another cell of this glass has 2%. Such holes can put the density, the conductivity and the dielectric constants far under a dense film's."]}}, "thermal_conductivity": {"method": "Calculated by the harmonic theory of Allen and Feldman, in r²SCAN+rVV10 without spin, by our plane-wave PAW DFT code. That relaxed each cell's atoms again at its volume, to 0.003 eV/Å, and found its force constants by perturbation theory, at 500 eV and Γ. They were interpolated to 4×4×4 wavevectors, with the long-ranged forces of the Born charges. A mode's diffusivity sums its couplings to the others by the heat flux, and we gave that sum's delta function a Gaussian's standard deviation of 1.5 meV, which is four spacings of the lower half of the modes. The modes have Bose–Einstein statistics, and the structure is frozen at every temperature. Anharmonicity, the long free paths of sound waves, any electrons' heat and a film's interfaces are left out.", "known_error": "It usually reads low, and it failed its check on films. For about 55 bulk oxide glasses at room temperature, it gave a median 0.8 of the measured value, and 0.65 to 1.1 for eight in ten. About a quarter of those were measured as diffusivities, which we multiplied by our own heat capacities. For 19 oxide and nitride films the median was 0.8 too, but that range was 0.5 to 1.6, and it predicted the changes between one laboratory's films no better than assuming none. In–Zn and In–Ga–Zn oxides read 0.45 to 0.75, and no oxide of Hf or Zr could be checked. Other temperatures are nearly unchecked, and the cold values can be much lower still, as Si₃N₄'s was at 100 K.", "numerical_tests": "In tests on three to fourteen oxide cells each, other k-points, a higher cutoff or HSE06 moved the value at 300 K by under 2%. Twice the atoms moved Al₂O₃'s by 2%, and SiO₂'s by −1 ± 8%. VASP's force constants, with our own sum, agreed within 3% in two cells.", "at_300_k_w_per_m_k": 0.901, "its_standard_error_over_the_cells": 0.03, "by_cell_at_300_k_w_per_m_k": {"1": 0.828, "2": 0.784, "3": 0.916, "4": 0.969, "5": 1.01, "6": 0.896}, "thermal_diffusivity_at_300_k_mm2_per_s": 0.526, "by_temperature_w_per_m_k": {"100 K": 0.439, "150 K": 0.615, "200 K": 0.74, "250 K": 0.832, "300 K": 0.901, "400 K": 0.997, "500 K": 1.06, "600 K": 1.1}}, "minimum_thermal_conductivity": {"method": "Cahill and Pohl's formula, for comparison, with the speeds of sound from Voigt's averages of VASP's r²SCAN+rVV10 elastic constants. For those a learned potential proposed how the ions follow a strain.", "known_error": "For about 75 oxides and nitrides, the value at 300 K was a median 1.0 times the measured one, and 0.7 to 1.6 for eight in ten. Such cells' Young's moduli average about a fifth under the measured ones, so the speeds are probably a tenth low.", "longitudinal_and_transverse_speeds_km_per_s": [5.96, 3.51], "at_300_k_w_per_m_k": 1.0, "at_high_temperature_w_per_m_k": 1.2}, "thermodynamics": {"method": "Our harmonic sums over the same r²SCAN+rVV10 modes of our DFT code, at constant volume.", "known_error": "They weren't checked against measurements. They leave out anharmonicity, expansion, the glass transition and the configurational entropy.", "heat_capacity_j_per_g_k": {"100 K": 0.266, "150 K": 0.419, "200 K": 0.549, "250 K": 0.657, "300 K": 0.748, "400 K": 0.886, "500 K": 0.979, "600 K": 1.04}, "vibrational_entropy_at_300_k_j_per_k_and_mole_of_atoms": 14.3, "zero_point_energy_mev_per_atom": 102.0}, "vibrations": {"method": "Our sums over the same harmonic r²SCAN+rVV10 modes and Allen–Feldman diffusivities of our DFT code, with the cells pooled. A participation ratio is 1 where all atoms share a mode's energy equally.", "known_error": "They weren't checked against measurements. In four cells of various glasses, VASP's wavenumbers agreed within about 5 cm⁻¹ (root mean square). So small a cell describes the lowest band poorly, and overstates a localised mode's participation ratio.", "columns": ["per cent of the modes", "their mean diffusivity in mm²/s", "per cent of the conductivity at 300 K", "their mean participation ratio at Γ", "per cent of the infrared intensity at Γ, by the Born charges of every cell"], "by_wavenumber_per_cm": {"0 to 100": [5.8, 0.936, 17.0, 0.47, 0.1], "100 to 200": [11.7, 0.761, 27.0, 0.51, 0.4], "200 to 300": [12.6, 0.593, 21.0, 0.47, 1.9], "300 to 400": [13.2, 0.446, 14.8, 0.48, 5.4], "400 to 500": [11.3, 0.332, 8.2, 0.44, 9.5], "500 to 600": [6.0, 0.307, 3.4, 0.37, 3.8], "600 to 700": [5.7, 0.384, 3.2, 0.36, 4.7], "700 to 800": [7.5, 0.3, 2.6, 0.31, 6.2], "800 to 900": [5.9, 0.161, 0.9, 0.2, 7.3], "900 to 1000": [2.6, 0.046, 0.1, 0.07, 7.2], "1000 to 1100": [8.2, 0.167, 0.7, 0.18, 35.0], "1100 to 1200": [7.3, 0.264, 0.7, 0.22, 15.2], "1200 to 1300": [2.2, 0.262, 0.2, 0.11, 3.4]}}, "dielectric_response": {"method": "Perturbation theory in r²SCAN+rVV10 by our DFT code, on a shifted 2×2×2 mesh, with the ions' part from the harmonic modes at Γ. One soft mode can dominate that part in a cell, so these are medians over every cell.", "known_error": "These weren't themselves checked against measurements. In 356 oxide cells both constants were a median 2% above those of a method in VASP, whose static constant erred by about 25% against measured oxides. That one was 1.6 to 1.8 times too high for five of nine films with much La or Zr, and only 0.4 to 0.6 of the four highest measured constants, those of Nb₂O₅, SrTa₂O₆, LaLuO₃ and a bismuth borate.", "electronic_dielectric_constant": 2.18, "static_dielectric_constant": 4.21, "mean_born_charges_e": {"Al": 2.6, "O": -1.61, "Si": 3.18}}, "run_times": ["r²SCAN+rVV10 relaxation, perturbation theory with a field and Allen–Feldman sums in our DFT code, 6 runs (98 atoms): 345 to 665 s each on 16 vCPUs (AMD EPYC)."]}